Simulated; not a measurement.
{"formula": "SrGa2S4", "space_group": "Cccm", "property": "effective masses", "method": {"name": "r²SCAN without spin–orbit coupling or phonons, as the bare bands' conductivity masses, averaged over each edge's carriers at 300 K", "program": "The DFT code and BoltzTraP2 26.3.1", "known_error": "In our tests against HSE06 with spin–orbit coupling, r²SCAN's mean masses were 8% off for the electrons of 12 semiconductors and 13% off for the holes of nine, which were mostly too light."}, "notes": ["A carrier's mass is the harmonic mean over directions.", "The distance to the next band is the least at one k-point, among the states within 0.1 eV of the edge.", "Spin–orbit coupling splits a degenerate valence top, and can make the holes' density-of-states mass lighter.", "Coordinates of k are in the reciprocal axes of the conventional cell.", "The remaining notes are on the crystal's structure and ground state.", "A real form can lie above another if it is made at high pressure or temperature. DFT can also misrank two forms, as r²SCAN puts rutile above anatase, and hcp Co above bcc.", "The gap in r²SCAN is typically 20 to 30% too narrow, by our tests."], "caution": "The crystal's structure or ground state is in some doubt; see the notes after the results.", "structure": {"cell": {"a": 6.022, "b": 10.508, "c": 10.566}, "sites": [["Sr", "4a", 0, 0, 0.25], ["Ga", "8l", 0.0012, 0.2631, 0], ["S", "8k", 0.25, 0.25, 0.1636], ["S", "8l", 0.2317, 0.9133, 0]], "relaxed_in": "r²SCAN", "starting_structure": "a calculated one from the Materials Project"}, "values": {"electron_mass_mₑ": 0.49, "electron_masses_by_direction_mₑ": {"along a": 0.4, "along c": 0.5, "along b": 0.62}, "electron_density_of_states_mass_mₑ": 0.49, "effective_density_of_conduction_states_at_300_K_per_cm3": 8.5e+18, "conduction_bottom_at": "zone-boundary point k = (0, 1, 0)", "distance_to_the_next_conduction_band_eV": 0.83, "hole_mass_mₑ": 0.99, "hole_masses_by_direction_mₑ": {"along b": 0.6, "along a": 1.3, "along c": 1.7}, "hole_density_of_states_mass_mₑ": 2.7, "effective_density_of_valence_states_at_300_K_per_cm3": 1.1e+20, "valence_top_at": "zone-boundary point k = (0, 0, 0.5)", "distance_to_the_next_valence_band_eV": 0.0}, "ground_state": {"method": "r²SCAN", "program": "dft", "energy_above_hull_meV_per_atom": 14, "magnetic_order": "none"}, "notes_on_the_results": {"notes": ["Two bands meet at the valence top.", "The remaining notes are on the crystal's structure and ground state.", "The crystal lies 14 meV per atom above another structure of this formula, one from the Materials Project in space group Fddd."]}, "run_times": {"this_property": ["r²SCAN single point with band energies, 2 runs (14 atoms, 32 k-points): 8 s (bands at 1 k-point) and 16 s (bands at 40 k-points) on 4 vCPUs (AMD EPYC).", "r²SCAN single point with band energies, 5 runs (14 atoms, 32 k-points): from 10 s (bands at 143 k-points) to 26 s (bands at 320 k-points) on 16 vCPUs (AMD EPYC), summing to 95 s.", "BoltzTraP2, band interpolation and Boltzmann transport (14 atoms, 5 bands, 603 irreducible k-points): 21 s on 4 vCPUs (AMD EPYC).", "Together these used 28 vCPU-minutes."]}}